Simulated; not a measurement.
{"formula": "Ti5TaIr2", "space_group": "P-4m2", "property": "plasma frequency and Fermi velocity", "method": {"name": "r²SCAN", "program": "The DFT code and BoltzTraP2 26.3.1", "known_error": "In our tests on 28 metals, its plasma frequencies missed the measured ones by 13% in the median and were mostly too high, most of all in the magnets Fe and FeSn, at 1.7 and 2.6 times the measured."}, "notes": ["BoltzTraP2 interpolated the bands from 525 irreducible k-points. The sums over the Fermi surface are at 300 K, without spin–orbit coupling. The plasma frequency is Drude's, unscreened. All electrons are taken to have one mean free path λ, which isn't calculated. Correlations that make electrons heavier are left out.", "These are the figures of the magnetic order that is given, and can change much with that order."], "caution": "The crystal's structure or ground state is in some doubt; see the notes after the results.", "values": {"plasma_frequency_eV": 2.73, "rms_fermi_velocity_1e5_m_per_s": 2.27, "resistivity_times_mean_free_path_1e-16_ohm_m2": 16.8, "lowest_plasma_frequency_eV": 2.36, "highest_plasma_frequency_eV": 2.89, "resistivity_times_mean_free_path_along_best_axis_1e-16_ohm_m2": 15.2, "resistivity_times_mean_free_path_along_worst_axis_1e-16_ohm_m2": 21.3}, "structure": {"cell": {"a": 5.029, "c": 5.01}, "sites": [["Ti", "1a", 0, 0, 0], ["Ti", "4k", 0.2496, 0.5, 0.2467], ["Ta", "1d", 0, 0, 0.5], ["Ir", "2g", 0, 0.5, 0.746]], "relaxed_in": "r²SCAN", "starting_structure": "a calculated one from the Open Quantum Materials Database"}, "ground_state": {"method": "r²SCAN", "program": "dft", "energy_above_hull_meV_per_atom": 0, "magnetic_order": "antiferromagnetic", "kind_of_order_is_decided_in_this_method": false}, "notes_on_the_results": {"notes": ["The plasma frequency is 2.89 eV in the ab plane and 2.36 along c, with a root mean square of 2.73. On their own k-mesh, these sums have 0.88 states per eV and atom at the Fermi level.", "The resistivity times λ is 15.2 × 10⁻¹⁶ Ω m² in the ab plane and 21.3 along c, with a harmonic mean of 16.8.", "The remaining notes are on the crystal's structure and ground state.", "The magnetic order is undecided, since the lowest states are too close to rank with confidence. DFT often gives a metal weak moments that the real one lacks, so this one's may not be real."]}, "run_times": {"this_property": ["r²SCAN single point with band energies, 8 runs (16 atoms, 384 k-points, spin-polarised): from 38 s (bands at 40 k-points) to 2.8 min (bands at 320 k-points) on 16 vCPUs (AMD EPYC), summing to 14 min.", "BoltzTraP2, band interpolation and Boltzmann transport, 4 runs (16 atoms, 32 bands): from 5 s (40 irreducible k-points) to 12 s (525 irreducible k-points) on 4 vCPUs (AMD EPYC), summing to 29 s.", "Together these used 3.8 vCPU-hours."]}}